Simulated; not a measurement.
{"formula": "NbMnAl", "space_group": "Imma", "property": "electric field gradients and quadrupole couplings", "method": {"name": "r²SCAN", "program": "dft", "known_error": "In our tests on 74 crystals, none a known magnet or with a U, 83 quadrupole couplings lay typically 10% from the measured ones, but small ones can be far off, and in four salts with nearly degenerate d orbitals Fe's Mössbauer splittings were mostly 1.6 to 3 times too large."}, "notes": ["The gradients are for atoms at rest. Vzz is the tensor's principal value of largest size. A coupling is the size of eQVzz/h, for the isotope's tabulated quadrupole moment Q (Stone, IAEA, INDC(NDS)-0833, 2021).", "The gradients are those of the magnetic state, whose order, uneven filling of the orbitals or slight distortion can give a site a gradient or an asymmetry that the structure's symmetry forbids. Where it makes a site's atoms differ, the largest is given. An NQR line leaves out the hyperfine field of that order, which would split it.", "The remaining notes are on the crystal's structure and ground state.", "r²SCAN can give a metal moments that are too large, or that the real one lacks, and can choose the wrong order.", "r²SCAN's large moments on Mn made several metals' volumes over 5% too large in our tests."], "caution": "Some of these results are doubtful; see the notes after them.", "values": {"sites": {"Nb": {"Vzz_1e21_V_per_m2": -0.7, "asymmetry": 0.19, "isotope": "93Nb", "quadrupole_coupling_size_MHz": 5.38, "highest_NQR_line_MHz": 0.894}, "Mn": {"Vzz_1e21_V_per_m2": 1.54, "asymmetry": 0.24, "isotope": "55Mn", "quadrupole_coupling_size_MHz": 12.3, "highest_NQR_line_MHz": 3.65}, "Al": {"Vzz_1e21_V_per_m2": -1.24, "asymmetry": 0.86, "Vzz_axis": "at 34° to its shortest bond (to Mn)", "isotope": "27Al", "quadrupole_coupling_size_MHz": 4.4, "highest_NQR_line_MHz": 1.19}}}, "structure": {"cell": {"a": 4.94, "b": 5.176, "c": 7.179}, "sites": [["Nb", "4e", 0, 0.25, 0.6313], ["Mn", "4c", 0.25, 0.25, 0.25], ["Al", "4a", 0, 0, 0]], "relaxed_in": "r²SCAN", "starting_structure": "a calculated one from the Alexandria database"}, "ground_state": {"method": "r²SCAN", "program": "dft", "energy_above_hull_meV_per_atom": 0, "magnetic_order": "antiferromagnetic"}, "notes_on_the_results": {"notes": ["By Löwdin's projections, Al's p orbital along the axis of Vzz holds 0.95 electrons, and the two across it 0.85 each on average. These counts move charge from anions to cations, so they compare only between sites with like neighbours, and to about 0.03 electron. In our tests an imbalance of under 0.2 electron followed the gradient poorly.", "At Nb and Mn, a coarser mesh of k-points may change the gradient by up to a quarter, or by 0.04 × 10²¹ V/m² where it is small.", "Where the asymmetry is near 1, Vzz's sign and axis say little."]}, "run_times": {"this_property": ["r²SCAN single point with electric field gradients, 2 runs (12 atoms, spin-polarised): 14 s (480 k-points) and 31 s (1,056 k-points) on 16 vCPUs (AMD EPYC).", "r²SCAN single point (12 atoms, 480 k-points, spin-polarised): 24 s on 16 vCPUs (AMD EPYC).", "Together these used 18 vCPU-minutes."]}}